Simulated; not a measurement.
{"material": "amorphous La₁O₁.₀₉N₀.₂₇ on monolayer WS₂", "family": "amorphous insulators on monolayer channels", "design": {"channel": "WS2", "host": "La", "guest": null, "share": 0.1, "nitrogen": 0.2}, "what": "one periodic stack of amorphous La₁O₁.₀₉N₀.₂₇ and monolayer WS₂, with two interfaces", "formula": "La42W12H8N12O49S24", "method": "A stack is periodic, with one perfect trigonal prismatic sheet of 12 formula units between the two faces of a film of the insulator. The film was melted and quenched alone by the learned potential PET-MAD, with every mass set to 25 u, and four hydrogens on each face, which extra anions balance (two H₂O in an oxide). Restraints kept it within 21 Å, the anions apart, and each hydrogen on an anion near its face. That potential, with D3's dispersion, laid the sheet on the film and set the stack's height. Then r²SCAN+rVV10 relaxed its atoms for up to about eight steps at Γ, and r²SCAN at one other k-point lined up the sheet and the film's middle by the potentials at their atoms. The insulator's edges are medians over 6 cells of the glass alone, which PET-MAD quenched and r²SCAN relaxed. They are from PBE0 with 1/ε∞ of exact exchange, in one snapshot of PET-MAD's zero-point and 300 K vibrations. The sheet is cut from the 2H crystal, as r²SCAN+rVV10 relaxes that. Its edges are the free sheet's in HSE06, each moved as spin–orbit coupling moves r²SCAN's. The code is our DFT code, but for the crystal, the spin–orbit shifts and the glass's ε∞, which are VASP's.", "check_against_measurements": {"summary": "This method failed its check, against 20 barriers for holes by photoemission on MoS₂ and WS₂ of one or more layers. A change of insulator was 1.31 eV off (root mean square), where 0.5 was allowed and predicting no change gives 1.28. The values were 1.0 eV off, and the worst, one each of TiO₂ and ZnO, 2.5 eV. Three changes of channel on silica were 0.95 eV off, against 0.57. Six conduction edges by internal photoemission were from 0.4 eV too low to 1.4 eV too high. These figures are from before hydrogen was tethered to the anions in the melt. The channel's gap, which the barrier for electrons subtracts, is unchecked, as are the density, the permittivity and the bonds.", "properties": {}}, "caveats": ["The barriers rest on the dipoles of the film's faces, which the potential and the assumed amount of hydrogen set, and the standard errors leave that out. The potential feels no long-range field, and nothing keeps a film unpolarised. So a stack's barriers are for the film's middle, between faces whose own can differ by 2 eV. An insulator that is grown on a sheet may meet it quite differently, and its screening of the sheet's gap isn't included.", "A stack has a gap if r²SCAN gives it over 0.3 eV at its one k-point. The others are averaged in, and the mean is unsound if they are the majority.", "By our own rule, a cell is partly crystallised if its cations' strongest Bragg peak is over half a perfect crystal's. Glassy ones have 0.15 to 0.4 of it, and some lie between.", "The hybrid's gaps of these glasses can miss those of real films by about 2 eV either way. Silica's is 9.9 eV against a measured 8.9 (Afanas'ev and Stesmans, 2000).", "The quick quench leaves defects in some films, such as molecules of water, or silicon with under four anions."], "this_stack": {"electron_barrier_ev": null, "hole_barrier_ev": null, "r2scan_gap_at_one_k_point_ev": 0.285}, "mean_of_all_stacks": {"electron_barrier_ev": null, "hole_barrier_ev": null, "percent_with_a_gap": 0.0}, "partly_crystallised": false, "strongest_bragg_peak_of_the_cations": 0.353, "closest_pair_across_without_hydrogen": {"atoms": "S–N", "angstrom": 2.64}, "hydrogens_on_no_anion": 0, "quench_ps": 15.0, "structure_from_learned_potential": {"lattice_angstrom": [[10.97, 0.0, 0.0], [-5.485, 9.5, 0.0], [0.0, 0.0, 25.519]], "sites_fractional": [["W", 0.216, 0.6841, 0.0571], ["S", 0.8796, 0.3516, 0.9946], ["S", 0.8829, 0.3502, 0.1163], ["W", 0.3808, 0.0171, 0.0559], ["S", 0.0506, 0.6839, 0.9972], ["S", 0.0473, 0.6837, 0.1177], ["W", 0.2142, 0.1834, 0.0553], ["S", 0.8831, 0.85, 0.9937], ["S", 0.8808, 0.8511, 0.1169], ["W", 0.3828, 0.518, 0.0554], ["S", 0.0479, 0.1831, 0.9931], ["S", 0.0475, 0.1834, 0.1165], ["W", 0.5481, 0.8501, 0.0552], ["S", 0.2151, 0.517, 0.9955], ["S", 0.2123, 0.5141, 0.1165], ["W", 0.5478, 0.3506, 0.0556], ["S", 0.2149, 0.0162, 0.9943], ["S", 0.215, 0.0184, 0.1176], ["W", 0.7149, 0.6848, 0.0549], ["S", 0.3818, 0.3505, 0.9943], ["S", 0.3818, 0.3518, 0.1162], ["W", 0.8816, 0.0169, 0.0549], ["S", 0.5479, 0.6838, 0.9935], ["S", 0.5495, 0.6847, 0.1162], ["W", 0.7141, 0.1835, 0.0555], ["S", 0.3798, 0.8498, 0.9945], ["S", 0.3835, 0.8512, 0.1168], ["W", 0.8806, 0.5167, 0.0566], ["S", 0.5479, 0.1839, 0.9942], ["S", 0.5479, 0.1848, 0.1175], ["W", 0.0487, 0.852, 0.0565], ["S", 0.7148, 0.5159, 0.9947], ["S", 0.7136, 0.5189, 0.1167], ["W", 0.0467, 0.3481, 0.0549], ["S", 0.714, 0.0177, 0.994], ["S", 0.7152, 0.0171, 0.1167], ["La", 0.5391, 0.499, 0.3919], ["O", 0.725, 0.8368, 0.3603], ["La", 0.7675, 0.6047, 0.7273], ["O", 0.7252, 0.984, 0.476], ["O", 0.0336, 0.617, 0.5615], ["O", 0.5497, 0.6435, 0.4636], ["O", 0.7783, 0.2767, 0.5239], ["N", 0.9321, 0.6249, 0.8917], ["La", 0.7642, 0.9293, 0.7742], ["O", 0.0297, 0.7885, 0.7315], ["O", 0.6539, 0.0072, 0.2824], ["La", 0.1681, 0.5144, 0.5795], ["N", 0.3639, 0.0658, 0.7226], ["La", 0.8402, 0.4211, 0.3477], ["O", 0.9581, 0.8171, 0.5077], ["O", 0.5135, 0.4195, 0.8694], ["La", 0.5663, 0.409, 0.2376], ["O", 0.6418, 0.78, 0.5851], ["O", 0.8192, 0.447, 0.7758], ["La", 0.8607, 0.0759, 0.333], ["La", 0.6566, 0.2077, 0.7394], ["La", 0.1826, 0.1785, 0.5652], ["La", 0.1116, 0.7258, 0.6558], ["N", 0.4425, 0.8507, 0.3736], ["La", 0.9072, 0.5824, 0.4834], ["La", 0.6745, 0.0202, 0.562], ["O", 0.9763, 0.9729, 0.2866], ["O", 0.7715, 0.1958, 0.3847], ["La", 0.0043, 0.8052, 0.8289], ["La", 0.9231, 0.1815, 0.6632], ["La", 0.3466, 0.8678, 0.7797], ["La", 0.88, 0.8444, 0.6011], ["La", 0.8173, 0.8532, 0.4472], ["La", 0.0607, 0.4855, 0.7548], ["O", 0.143, 0.3484, 0.5214], ["O", 0.8537, 0.6395, 0.6411], ["La", 0.0642, 0.5834, 0.2376], ["La", 0.4096, 0.377, 0.6777], ["La", 0.2127, 0.3918, 0.2932], ["O", 0.0022, 0.4391, 0.6516], ["O", 0.3733, 0.5339, 0.6164], ["N", 0.6103, 0.2639, 0.2881], ["La", 0.3587, 0.1792, 0.8284], ["La", 0.4728, 0.818, 0.458], ["La", 0.2171, 0.8721, 0.5301], ["O", 0.9558, 0.3162, 0.2832], ["La", 0.5306, 0.2354, 0.5041], ["O", 0.1239, 0.6732, 0.8096], ["N", 0.6886, 0.1559, 0.6386], ["O", 0.1381, 0.949, 0.6162], ["La", 0.1976, 0.0115, 0.265], ["La", 0.7538, 0.3962, 0.8663], ["O", 0.2441, 0.611, 0.3107], ["La", 0.1895, 0.74, 0.3711], ["O", 0.5955, 0.5729, 0.3011], ["O", 0.5005, 0.2767, 0.4156], ["O", 0.569, 0.9303, 0.739], ["La", 0.5288, 0.5508, 0.5493], ["O", 0.3503, 0.3252, 0.7659], ["N", 0.3659, 0.5771, 0.2263], ["O", 0.7728, 0.0195, 0.8594], ["N", 0.3341, 0.819, 0.6089], ["O", 0.5674, 0.191, 0.8218], ["O", 0.3003, 0.363, 0.3697], ["O", 0.5373, 0.6062, 0.7184], ["La", 0.4369, 0.5462, 0.8065], ["O", 0.2666, 0.0974, 0.4942], ["N", 0.4334, 0.2826, 0.5843], ["La", 0.4766, 0.7555, 0.6647], ["La", 0.227, 0.1409, 0.4083], ["O", 0.0376, 0.0387, 0.8], ["La", 0.7451, 0.2171, 0.2291], ["La", 0.7755, 0.4033, 0.6091], ["O", 0.9412, 0.3672, 0.8751], ["N", 0.3099, 0.2604, 0.2446], ["O", 0.1616, 0.2266, 0.6576], ["O", 0.7584, 0.728, 0.8005], ["N", 0.1952, 0.4519, 0.8211], ["O", 0.9731, 0.4664, 0.422], ["O", 0.8204, 0.4522, 0.2221], ["La", 0.0157, 0.2227, 0.8419], ["La", 0.5205, 0.0958, 0.3556], ["La", 0.1448, 0.5897, 0.8854], ["O", 0.2462, 0.8335, 0.2289], ["La", 0.9198, 0.2468, 0.4623], ["La", 0.1247, 0.035, 0.7162], ["O", 0.9156, 0.0724, 0.5798], ["O", 0.983, 0.0837, 0.4137], ["O", 0.4171, 0.7433, 0.8511], ["La", 0.8411, 0.739, 0.3122], ["O", 0.6304, 0.3757, 0.6863], ["N", 0.9959, 0.6531, 0.3081], ["O", 0.8741, 0.9454, 0.6886], ["O", 0.2634, 0.6803, 0.7141], ["O", 0.6975, 0.4924, 0.5291], ["O", 0.7944, 0.6139, 0.3993], ["O", 0.2454, 0.9494, 0.8425], ["O", 0.2254, 0.7391, 0.4643], ["O", 0.8987, 0.2116, 0.7564], ["La", 0.4235, 0.0697, 0.6358], ["O", 0.4753, 0.0035, 0.5131], ["N", 0.2604, 0.9952, 0.3504], ["La", 0.5074, 0.7673, 0.3021], ["H", 0.397, 0.541, 0.1953], ["H", 0.2704, 0.2631, 0.2084], ["H", 0.3056, 0.8591, 0.1982], ["H", 0.3492, 0.6513, 0.2087], ["H", 0.7386, 0.0174, 0.8943], ["H", 0.5058, 0.4434, 0.9051], ["H", 0.8958, 0.6587, 0.922], ["H", 0.4951, 0.8129, 0.8714]]}, "structure_after_r2scan": {"lattice_angstrom": [[10.97, 0.0, 0.0], [-5.485, 9.5, 0.0], [0.0, 0.0, 25.519]], "sites_fractional": [["W", 0.2426, 0.6971, 0.0557], ["S", 0.91, 0.3632, 0.9941], ["S", 0.9134, 0.3629, 0.1173], ["W", 0.4101, 0.0287, 0.0552], ["S", 0.0738, 0.6936, 0.993], ["S", 0.0755, 0.6956, 0.117], ["W", 0.2439, 0.1954, 0.0552], ["S", 0.9122, 0.8632, 0.9925], ["S", 0.9107, 0.8621, 0.1157], ["W", 0.4135, 0.5305, 0.0553], ["S", 0.078, 0.1958, 0.9928], ["S", 0.0765, 0.1953, 0.1165], ["W", 0.5788, 0.863, 0.0544], ["S", 0.2461, 0.5299, 0.9945], ["S", 0.2427, 0.5287, 0.1157], ["W", 0.5783, 0.3639, 0.0562], ["S", 0.2449, 0.0297, 0.9932], ["S", 0.2432, 0.0286, 0.1168], ["W", 0.7443, 0.6958, 0.0536], ["S", 0.4116, 0.3626, 0.9944], ["S", 0.4108, 0.3634, 0.117], ["W", 0.9108, 0.0295, 0.0544], ["S", 0.5774, 0.6961, 0.9925], ["S", 0.5809, 0.6978, 0.116], ["W", 0.7452, 0.1967, 0.0557], ["S", 0.4101, 0.8628, 0.9933], ["S", 0.4126, 0.8626, 0.1161], ["W", 0.9104, 0.529, 0.0558], ["S", 0.5781, 0.197, 0.9942], ["S", 0.5767, 0.1955, 0.1173], ["W", 0.0776, 0.8614, 0.0544], ["S", 0.7442, 0.5263, 0.9936], ["S", 0.7449, 0.5326, 0.1168], ["W", 0.0766, 0.3614, 0.0546], ["S", 0.7444, 0.0311, 0.9931], ["S", 0.745, 0.0285, 0.1166], ["La", 0.5362, 0.4948, 0.3928], ["O", 0.7204, 0.8358, 0.361], ["La", 0.7554, 0.6033, 0.7265], ["O", 0.715, 0.9803, 0.4764], ["O", 0.0348, 0.6184, 0.564], ["O", 0.5417, 0.6392, 0.4632], ["O", 0.7718, 0.2767, 0.5256], ["N", 0.9304, 0.6388, 0.9047], ["La", 0.7432, 0.908, 0.7739], ["O", 0.0207, 0.787, 0.7341], ["O", 0.6433, 0.997, 0.2831], ["La", 0.1523, 0.4989, 0.5852], ["N", 0.3501, 0.0631, 0.7286], ["La", 0.8261, 0.4137, 0.3533], ["O", 0.9539, 0.8179, 0.5103], ["O", 0.4973, 0.4141, 0.8684], ["La", 0.5699, 0.4071, 0.2397], ["O", 0.6324, 0.7778, 0.5842], ["O", 0.8095, 0.4492, 0.7763], ["La", 0.8555, 0.0742, 0.3346], ["La", 0.6508, 0.205, 0.7411], ["La", 0.1715, 0.1734, 0.5646], ["La", 0.1048, 0.7274, 0.6565], ["N", 0.4319, 0.8357, 0.3735], ["La", 0.9062, 0.5809, 0.4863], ["La", 0.6597, 0.0154, 0.5626], ["O", 0.9819, 0.9799, 0.2884], ["O", 0.7648, 0.1898, 0.3858], ["La", 0.9965, 0.8049, 0.8305], ["La", 0.907, 0.1734, 0.6637], ["La", 0.333, 0.8599, 0.7813], ["La", 0.8701, 0.8413, 0.6004], ["La", 0.8097, 0.8503, 0.4501], ["La", 0.0448, 0.4826, 0.7551], ["O", 0.1344, 0.3472, 0.5226], ["O", 0.8441, 0.6376, 0.6414], ["La", 0.0479, 0.5677, 0.2375], ["La", 0.3974, 0.3781, 0.6771], ["La", 0.2093, 0.381, 0.289], ["O", 0.9825, 0.4319, 0.656], ["O", 0.3658, 0.5355, 0.6178], ["N", 0.6112, 0.2591, 0.2887], ["La", 0.3534, 0.1757, 0.8228], ["La", 0.4617, 0.8099, 0.4587], ["La", 0.2152, 0.8733, 0.5308], ["O", 0.9461, 0.3115, 0.2794], ["La", 0.5233, 0.2343, 0.5041], ["O", 0.1077, 0.6669, 0.8137], ["N", 0.6762, 0.1499, 0.6396], ["O", 0.129, 0.9508, 0.6204], ["La", 0.1965, 0.0044, 0.2647], ["La", 0.7417, 0.411, 0.8632], ["O", 0.2334, 0.5971, 0.3041], ["La", 0.1828, 0.7271, 0.3697], ["O", 0.6059, 0.5707, 0.3039], ["O", 0.4992, 0.2729, 0.4142], ["O", 0.5557, 0.9257, 0.7411], ["La", 0.5198, 0.5483, 0.5493], ["O", 0.3263, 0.3223, 0.7643], ["N", 0.3836, 0.5684, 0.2259], ["O", 0.7376, 0.0181, 0.8549], ["N", 0.3336, 0.8307, 0.6113], ["O", 0.5702, 0.1945, 0.8262], ["O", 0.2986, 0.3576, 0.3653], ["O", 0.5303, 0.6101, 0.7213], ["La", 0.4176, 0.5396, 0.8062], ["O", 0.2609, 0.1003, 0.4925], ["N", 0.4238, 0.2782, 0.5854], ["La", 0.4705, 0.7592, 0.6647], ["La", 0.2203, 0.1349, 0.4067], ["O", 0.0097, 0.0251, 0.8016], ["La", 0.7349, 0.204, 0.2297], ["La", 0.7626, 0.3994, 0.6105], ["O", 0.9163, 0.3633, 0.8772], ["N", 0.3135, 0.2507, 0.2402], ["O", 0.1494, 0.2302, 0.6556], ["O", 0.7463, 0.711, 0.806], ["N", 0.1743, 0.4433, 0.8255], ["O", 0.966, 0.4601, 0.4247], ["O", 0.7991, 0.4318, 0.2087], ["La", 0.9868, 0.2122, 0.8413], ["La", 0.5137, 0.084, 0.3566], ["La", 0.1332, 0.5785, 0.8867], ["O", 0.2293, 0.8211, 0.2232], ["La", 0.9129, 0.2397, 0.4657], ["La", 0.1109, 0.0341, 0.7166], ["O", 0.904, 0.0704, 0.5794], ["O", 0.978, 0.0799, 0.4151], ["O", 0.4021, 0.7353, 0.8542], ["La", 0.847, 0.7438, 0.3174], ["O", 0.6154, 0.3697, 0.688], ["N", 0.9786, 0.634, 0.3047], ["O", 0.8569, 0.9365, 0.6898], ["O", 0.2521, 0.6735, 0.7155], ["O", 0.6887, 0.4922, 0.5285], ["O", 0.7975, 0.617, 0.4019], ["O", 0.2356, 0.9502, 0.8444], ["O", 0.2136, 0.7391, 0.463], ["O", 0.8856, 0.2117, 0.7571], ["La", 0.4162, 0.0747, 0.6399], ["O", 0.4661, 0.0005, 0.5103], ["N", 0.2516, 0.9811, 0.3496], ["La", 0.5071, 0.7593, 0.3037], ["H", 0.4184, 0.5403, 0.1937], ["H", 0.2692, 0.2512, 0.2046], ["H", 0.3029, 0.8466, 0.1977], ["H", 0.3525, 0.6351, 0.2108], ["H", 0.6807, 0.0617, 0.8608], ["H", 0.4802, 0.4285, 0.9044], ["H", 0.8682, 0.6783, 0.9178], ["H", 0.4841, 0.8045, 0.8731]]}, "definitions": "The barrier for holes is the channel's valence edge less the insulator's, and that for electrons is the insulator's conduction edge less the channel's. By our own rule, the glass's valence edge passes over one filled level for every 20 anions, which in oxides usually puts it 0.2 to 0.7 eV under the highest, and with nitrogen can put it further. Its conduction edge passes over up to as many empty levels that are spread over fewer than ten atoms.", "notes_on_the_results": {"why_null": "Most of this design's stacks have no gap, so charge can cross their interfaces and pin the line-up. The mean barriers are left null, as are those of each stack with no gap."}, "run_times": ["r²SCAN and HSE06 on the channel in our DFT code, 2 runs (3 to 12 atoms): 22 to 28 s each on 16 vCPUs (AMD EPYC, Intel Xeon).", "melt, quench and vibrations of the glass with PET-MAD, 6 runs (92 atoms): 1,346 to 2,414 s each on 4 vCPUs (AMD EPYC).", "r²SCAN relaxation of the glass in our DFT code, 6 runs (92 atoms): 142 to 926 s each on 16 vCPUs (AMD EPYC, Intel Xeon).", "levels of the glass in our DFT code, once with HSE06 and twice with dielectric-dependent PBE0, 6 runs (92 atoms): 283 to 610 s each on 16 vCPUs (AMD EPYC, Intel Xeon).", "melt and quench of the film with PET-MAD, 16 runs (111 atoms): 1,214 to 1,826 s each on 4 vCPUs (AMD EPYC).", "relaxation of the sheet on the film with PET-MAD and D3, 16 runs (147 atoms): 269 to 504 s each on 4 vCPUs (AMD EPYC).", "r²SCAN+rVV10 relaxation of the stack in our DFT code, 16 runs (147 atoms): 82 to 388 s each on 16 vCPUs (AMD EPYC, Intel Xeon)."]}